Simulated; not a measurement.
{"formula": "KMgPO4·H2O", "space_group": "Pmn2_1", "property": "surface energy and band edges", "of": {"face": "(1 0 0)", "termination": "O, with H at 0.45 Å beneath it as cut"}, "method": {"name": "r²SCAN on a slab, with HSE06 for the band edges that are marked so", "program": "dft", "known_error": "In our tests on ten faces, ionisation energies were on average 0.4 eV off in HSE06 and 0.8 in r²SCAN, and up to 1.1 and 1.7 too low (MgO), and seven faces' affinities 0.3 and 0.4 eV off on average, and up to 0.9 and 1.2; the surface energy is untested."}, "notes": ["The band edges are the crystal's own, and leave out the face's states in the gap.", "The slab is bare and stoichiometric. A learned potential (PET-OMat) chose its cut and starting positions, from which r²SCAN relaxed it, with its middle held. A reconstruction may have been missed.", "The remaining notes are on the crystal's structure and ground state.", "The gap in r²SCAN is typically 20 to 30% too narrow, by our tests."], "caution": "Some of these results are doubtful; see the notes after them.", "values": {"surface_energy_J_per_m2": 0.65, "ionisation_energy_eV": 6.79, "electron_affinity_eV": 0.94, "ionisation_energy_hse06_eV": 7.63, "electron_affinity_hse06_eV": 0.67, "gap_at_face_eV": 5.0, "filled_surface_states_above_valence_top_eV": 0.44, "empty_surface_states_below_conduction_bottom_eV": 0.41, "tensile_surface_stress_averaged_over_directions_N_per_m": -0.5, "outer_atoms_move_out_from_slab_middle_A": {"O": -0.16}}, "structure": {"cell": {"a": 5.575, "b": 8.227, "c": 4.753}, "sites": [["K", "2a", 0, 0.0414, 0], ["Mg", "2a", 0, 0.4831, 0.1261], ["H", "4b", 0.1394, 0.3017, 0.5499], ["P", "2a", 0, 0.7105, 0.5575], ["O", "2a", 0, 0.2887, 0.4278], ["O", "2a", 0, 0.6798, 0.8748], ["O", "2a", 0, 0.8915, 0.4952], ["O", "4b", 0.2204, 0.6239, 0.4174]], "relaxed_in": "r²SCAN", "starting_structure": "a measured one from the Crystallography Open Database", "slab": {"atoms": 60, "thickness_A": 16.7, "surface_cell": {"a": 4.75, "b": 8.23, "gamma": 90.0}}}, "ground_state": {"method": "r²SCAN", "program": "dft", "energy_above_hull_meV_per_atom": 0, "magnetic_order": "none"}, "notes_on_the_results": {"notes": ["The lowest of the face's empty states lies only 1.35 eV under the vacuum level, and so may reach well outside the face.", "The cut breaks 5.1 K–O (2.84 Å) and 5.1 Mg–O (2.05 Å) bonds per nm², besides 5.1 K–O (3.19 Å) contacts and 5.1 H···O (2.01 Å) hydrogen bonds, for the two new faces together."]}, "run_times": {"this_property": ["The learned potential PET-OMat, first guess at the structure, which DFT may not use (20 atoms): 12 s on 4 vCPUs (AMD EPYC).", "The learned potential PET-OMat, screening and relaxations of candidate slabs, 3 runs (at most 128 atoms): from 2.7 min (1 face) to 19 min (12 faces) on 16 vCPUs (AMD EPYC), summing to 27 min.", "r²SCAN relaxation in a fixed cell, 6 runs (cell with vacuum): from 15 s (40 atoms, 12 k-points, 6 steps) to 67 s (100 atoms, 8 k-points, 8 steps) on 16 vCPUs (AMD EPYC), summing to 3.2 min.", "r²SCAN single point, 6 runs: from 13 s (20 atoms, 60 k-points) to 41 s (40 atoms, 20 k-points, cell with vacuum) on 4 vCPUs (AMD EPYC), summing to 2.3 min.", "r²SCAN single point, 6 runs (cell with vacuum): from 15 s (60 atoms, 6 k-points) to 36 s (100 atoms, 15 k-points) on 16 vCPUs (AMD EPYC), summing to 2.4 min.", "r²SCAN single point with band energies, 3 runs (cell with vacuum): from 55 s (60 atoms, 20 k-points, bands at 28 k-points) to 89 s (100 atoms, 15 k-points, bands at 18 k-points) on 16 vCPUs (AMD EPYC), summing to 3.4 min.", "r²SCAN single point with band energies, 2 runs (20 atoms, bands at 1 k-point): 11 s (54 k-points) and 12 s (24 k-points) on 4 vCPUs (AMD EPYC).", "HSE06 single point with band energies (20 atoms, 24 k-points, bands at 2 k-points): 18 s on 16 vCPUs (AMD EPYC).", "HSE06 single point, 3 runs (cell with vacuum): from 31 s (40 atoms, 9 k-points) to 76 s (60 atoms, 6 k-points) on 16 vCPUs (AMD EPYC), summing to 2.4 min.", "Together these used 10 vCPU-hours.", "These runs were for 3 cuts of its faces together."]}}